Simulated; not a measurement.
{"formula": "Ag2InGaTe4", "space_group": "I-4", "property": "surface energy and band edges", "of": {"face": "(0 0 1)", "terminations": ["2 Te, with AgGa at 1.49 Å beneath it as cut", "AgIn, with 2 Te at 1.62 Å beneath it as cut"]}, "method": {"name": "r²SCAN+rVV10 on a slab", "program": "dft"}, "notes": ["Those differ slightly, which adds to the error of any difference between the runs, and can by itself fail a check.", "The cut breaks 4.9 Ag–Te (2.76 Å) and 4.9 In–Te (2.80 Å) bonds per nm², for the two new faces together.", "The slab's two sides differ, so its energy and stress are their means, and any pair of numbers is in the order of the terminations.", "The slab is bare and stoichiometric. A learned potential (PET-OMat) chose its cut.", "The values leave out spin–orbit coupling.", "The remaining notes are on the crystal's structure and ground state.", "r²SCAN+rVV10 puts Cu's and Ag's filled d levels too high, so such a compound's gap is typically 0.6 to 1.1 eV too narrow, and can close.", "With spin–orbit coupling a gap in r²SCAN+rVV10 is usually too narrow, so it needn't be nearer the real one than the gap without."], "caution": "Some of these results are doubtful; see the notes after them.", "values": {"mean_surface_energy_J_per_m2": null, "ionisation_energy_eV": null, "electron_affinity_eV": null}, "structure": {"cell": {"a": 6.398, "c": 12.418}, "sites": [["Ag", "2a", 0, 0, 0], ["Ag", "2c", 0, 0.5, 0.25], ["In", "2b", 0, 0, 0.5], ["Ga", "2d", 0, 0.5, 0.75], ["Te", "8g", 0.2373, 0.2573, 0.8697]], "relaxed_in": "r²SCAN+rVV10", "starting_structure": "a calculated one from the Materials Project", "slab": {"atoms": 32, "thickness_A": 24.8, "surface_cell": {"a": 6.4, "b": 6.4, "gamma": 90.0}}}, "ground_state": {"method": "r²SCAN+rVV10", "program": "dft", "energy_above_hull_meV_per_atom": 2, "magnetic_order": "none"}, "notes_on_the_results": {"notes": ["As cut, the slab has an electric field inside, from a polar cut or from charge that passes between its sides, and it wasn't relaxed. Another termination of this face needn't have one. Such a field tilts a slab's levels, and makes its energy depend on its thickness. So its figures are unreliable, and none is given as a value."], "on_the_method": {"known_error": "None applies, since it gives no value."}}, "run_times": {"this_property": ["The learned potential PET-OMat, first guess at the structure, which DFT may not use (8 atoms): 6 s on 4 vCPUs (AMD EPYC).", "The learned potential PET-OMat, screening and relaxations of candidate slabs, 3 runs (at most 128 atoms): from 43 s (1 face) to 5.3 min (14 faces) on 16 vCPUs, summing to 7.4 min.", "r²SCAN+rVV10 single point, 28 runs: from 19 s (16 atoms, 96 k-points) to 2.9 min (64 atoms, 36 k-points, cell with vacuum) on 16 vCPUs, summing to 30 min.", "r²SCAN+rVV10 single point, 3 runs (8 atoms): from 27 s (128 k-points) to 36 s (150 k-points) on 4 vCPUs (AMD EPYC), summing to 94 s.", "r²SCAN+rVV10 relaxation in a fixed cell, 9 runs (cell with vacuum): from 40 s (24 atoms, 12 k-points, 5 steps) to 3.5 min (48 atoms, 8 k-points, 14 steps) on 16 vCPUs, summing to 15 min.", "r²SCAN+rVV10 single point with band energies, 4 runs (cell with vacuum): from 90 s (32 atoms, 20 k-points, bands at 20 k-points) to 4.7 min (64 atoms, 15 k-points, bands at 17 k-points) on 16 vCPUs (AMD EPYC), summing to 9.9 min.", "r²SCAN+rVV10 single point with band energies (8 atoms, 75 k-points, bands at 1 k-point): 12 s on 4 vCPUs (AMD EPYC).", "HSE06 single point (8 atoms, 75 k-points): 14 s on 16 vCPUs (AMD EPYC).", "HSE06 single point, 4 runs: from 1.9 min (8 atoms, 75 k-points) to 19 min (24 atoms, 9 k-points, cell with vacuum) on 16 vCPUs, summing to 41 min.", "HSE06 single point, 2 runs (48 atoms, cell with vacuum): 30 min (4 k-points) and 43 min (6 k-points) on 32 vCPUs (AMD EPYC).", "r²SCAN+rVV10 relaxation in a fixed cell (64 atoms, 9 k-points, cell with vacuum, 14 steps): 84 min on 16 vCPUs (AMD EPYC).", "r²SCAN+rVV10 single point (64 atoms, 16 k-points, cell with vacuum): 14 min on 16 vCPUs (AMD EPYC).", "r²SCAN+rVV10 single point with band energies (64 atoms, 16 k-points, bands at 14 k-points, cell with vacuum): 40 min on 16 vCPUs (AMD EPYC).", "Together these used 104 vCPU-hours.", "These runs were for 6 cuts of its faces together."]}}